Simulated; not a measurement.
{"formula": "SrCu2GeSe4", "space_group": "Ama2", "property": "point defect", "of": {"defect": "Co on Cu's site"}, "method": {"name": "HSE06 supercell at one k-point, with the atoms held where r²SCAN left them after a search in PBEsol, and corrected for its size", "program": "VASP 6.6.1, with our DFT code for the band gap and the permittivities, and pydefect 0.10.1 for the correction", "known_error": "Twelve levels of V to Ni in five semiconductors, none an oxide or halide, lay 0.2 eV too near the valence band on average and up to 0.75."}, "notes": ["Charges from +4 to −4 were calculated, in a supercell of 48 atoms whose images lie 10.8 Å apart. There, at one mean-value k-point, away from Γ, VASP relaxed 50 defect structures with PBEsol, and then, with r²SCAN, the best at each charge that the defect held. A relaxation stops, often at its first step in the second functional, once it is predicted to gain under 4 meV more in the first or 8 meV in the second, and that gain is counted. One that runs out of steps may have up to 50 meV left. The size correction (after Kumagai and Oba) uses a static permittivity of 11.5 to 12.7 by axis.", "Where Co has a partly filled d or f shell, its levels are less sure, since its structures and spins come from semilocal functionals, and a hybrid too can misplace such a shell.", "Only the nearest neighbours are listed, so longer bonds may be left out.", "The remaining notes are on the crystal's structure and ground state.", "r²SCAN puts Cu's and Ag's filled d levels too high, so such a compound's gap is typically 0.6 to 1.1 eV too narrow, and can close."], "values": {"host_band_gap_eV": 1.7, "stable_charges": [1, 0], "transition_levels": [{"charges": "+1/0", "above_valence_band_eV": 0.84, "below_conduction_band_eV": 0.86}]}, "structure": {"cell": {"a": 10.763, "b": 10.816, "c": 6.57}, "sites": [["Sr", "4a", 0, 0, 0], ["Cu", "8c", 0.1301, 0.2189, 0.4054], ["Ge", "4b", 0.25, 0.3536, 0.903], ["Se", "4b", 0.25, 0.0522, 0.2451], ["Se", "4b", 0.25, 0.3934, 0.2587], ["Se", "8c", 0.0765, 0.2471, 0.7589]], "relaxed_in": "r²SCAN", "starting_structure": "a calculated one from the Materials Project"}, "ground_state": {"method": "r²SCAN", "program": "our DFT code", "energy_above_hull_meV_per_atom": 12, "magnetic_order": "none"}, "notes_on_the_results": {"notes": ["VASP then ran HSE06 on seven of the defect's structures and on the perfect cell, with the atoms held. Those are the states that were stable in r²SCAN or might become so, with any other spin that lay lowest in PBEsol but that neither of the two could hold, and the hybrid hasn't tested any other charge. The valence-band top is the perfect cell's highest level, moved by r²SCAN's step from its k-point to the true top, and the gap of 1.7 eV is HSE06's by our DFT code.", "As the Fermi level rises through the gap, the defect's charge goes from +1 to 0. (+1/0) lies 0.84 eV above the valence-band top and 0.86 eV below the conduction-band bottom. No negative state was found to be stable in the gap (though the crossing (0/−1) lies only 0.23 eV inside the conduction band).", "Counting from the valence-band top, the study from r²SCAN's energies, in the same gap, has (+1/0) at 0.75 eV.", "At a charge of +1, with three unpaired electrons and 89% of the atoms' spin on one Co, it has 4 Se at 2.41 to 2.45 Å and 1 Cu at 2.70 Å, where Cu had 4 Se at 2.41 to 2.48 Å and 1 Cu at 2.58 Å. At a charge of 0, with two unpaired electrons and 96% of the atoms' spin on one Co, it has 4 Se at 2.37 to 2.46 Å and 1 Cu at 2.66 Å, where Cu had 4 Se at 2.41 to 2.48 Å and 1 Cu at 2.58 Å.", "In HSE06 some of the charge is in a band at a charge of +2, so that state is left out."]}, "run_times": {"this_property": ["Our DFT code, r²SCAN single point (16 atoms, 32 k-points): 11 s on 4 vCPUs (Intel Xeon 6975P-C).", "Our DFT code, HSE06 single point with band energies (16 atoms, 63 k-points, bands at 3 k-points): 6.8 min on 16 vCPUs (Intel Xeon).", "Our DFT code, r²SCAN single point with band energies (16 atoms, 63 k-points, bands at 4 k-points): 29 s on 4 vCPUs (Intel Xeon).", "Our DFT code, r²SCAN DFPT Γ-point phonons, permittivity and Born charges with their ground state (16 atoms, 75 k-points, 320-point k-mesh for the density and further k-points of its own for the field's response): 8.2 min on 16 vCPUs (AMD EPYC).", "pydefect, finite-size charge corrections, 61 runs: 2 to 4 s each on 4 vCPUs, summing to 2.6 min.", "Its runs, timed or not, include those on the perfect crystal, and the semilocal search for the defect's structures."]}}